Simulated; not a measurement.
{"formula": "Rb2PtS2", "space_group": "Immm", "property": "effective masses", "method": {"name": "r²SCAN+rVV10 without spin–orbit coupling or phonons, as the bare bands' conductivity masses, averaged over each edge's carriers at 300 K", "program": "The DFT code and BoltzTraP2 26.3.1", "known_error": "In our tests against HSE06 with spin–orbit coupling, r²SCAN's mean masses were 8% off for the electrons of 12 semiconductors and 13% off for the holes of nine, which were mostly too light."}, "notes": ["A carrier's mass is the harmonic mean over directions.", "The distance to the next band is the least at one k-point, among the states within 0.1 eV of the edge.", "Spin–orbit coupling on its heavy atoms can change the masses markedly.", "Coordinates of k are in the reciprocal axes of the conventional cell.", "The remaining notes are on the crystal's structure and ground state.", "The gap in r²SCAN+rVV10 is typically 20 to 30% too narrow, by our tests."], "caution": "The crystal's structure or ground state is in some doubt; see the notes after the results.", "values": {"electron_mass_mₑ": 0.86, "electron_masses_by_direction_mₑ": {"along a": 0.43, "along b": 0.95, "along c": 11}, "electron_density_of_states_mass_mₑ": 3.2, "effective_density_of_conduction_states_at_300_K_per_cm3": 1.5e+20, "conduction_bottom_at": "near k = (0.26, 0.5, 0)", "distance_to_the_next_conduction_band_eV": 1.92, "hole_mass_mₑ": 1.4, "hole_masses_by_direction_mₑ": {"along a": 0.75, "along b": 1.3, "along c": 8.8}, "hole_density_of_states_mass_mₑ": 2.2, "effective_density_of_valence_states_at_300_K_per_cm3": 8.3e+19, "valence_top_at": "Γ", "distance_to_the_next_valence_band_eV": 1.01}, "structure": {"cell": {"a": 3.636, "b": 7.253, "c": 9.773}, "sites": [["Rb", "4i", 0, 0, 0.3083], ["Pt", "2b", 0, 0.5, 0.5], ["S", "4g", 0, 0.2106, 0]], "relaxed_in": "r²SCAN+rVV10", "starting_structure": "a measured one from the Crystallography Open Database"}, "ground_state": {"method": "r²SCAN+rVV10", "program": "dft", "energy_above_hull_meV_per_atom": 0, "magnetic_order": "none"}, "notes_on_the_results": {"notes": ["The remaining notes are on the crystal's structure and ground state.", "Learned potentials relaxed some other structures of this formula and put them higher, and DFT didn't calculate them, so one may still be lower."]}, "run_times": {"this_property": ["r²SCAN+rVV10 single point with band energies, 3 runs (5 atoms, 80 k-points): from 4 s (bands at 1 k-point) to 11 s (bands at 125 k-points) on 4 vCPUs (AMD EPYC), summing to 24 s.", "r²SCAN+rVV10 single point with band energies, 4 runs (5 atoms, 80 k-points): from 4 s to 9 s (both of those: bands at 320 k-points) on 16 vCPUs (AMD EPYC), summing to 26 s.", "BoltzTraP2, band interpolation and Boltzmann transport (5 atoms, 2 bands, 699 irreducible k-points): 34 s on 4 vCPUs (AMD EPYC).", "Together these used 11 vCPU-minutes."]}}